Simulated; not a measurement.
{"formula": "C4H8N2O3", "space_group": "P2_1/c", "property": "pair of antisites", "of": {"defect": "N and O on each other's sites", "charge": 0}, "method": {"name": "r²SCAN+rVV10 supercell, relaxed in a fixed cell", "program": "dft", "known_error": "It wasn't checked against measurement; in seven tests a larger cell changed it by up to 0.34 eV, and may change it by more where the two atoms aren't neighbours or leave their sites."}, "notes": ["Two nearby atoms of unlike elements, from among N and O, were exchanged in a supercell of 136 atoms that repeats every 9.5 Å, and all atoms were relaxed in the fixed cell.", "Only the neutral defect was calculated, though in a crystal with a gap a charged one may cost less.", "An element's sites are numbered in the order in which the structure lists them.", "The remaining notes are on the crystal's structure and ground state.", "In a crystal of molecules, the gap in r²SCAN+rVV10 was typically 35 to 45% narrower than by G₀W₀ in our tests."], "caution": "The crystal's structure or ground state is in some doubt; see the notes after the results.", "structure": {"cell": {"a": 7.758, "b": 9.462, "c": 7.675, "beta": 104.43}, "sites": [["C", "4e", 0.0144, 0.1692, 0.2617], ["C", "4e", 0.1561, 0.092, 0.4003], ["C", "4e", 0.2639, 0.6576, 0.4652], ["C", "4e", 0.3621, 0.5556, 0.609], ["H", "4e", 0.1101, 0.016, 0.8351], ["H", "4e", 0.1188, 0.097, 0.5284], ["H", "4e", 0.1697, 0.5179, 0.8639], ["H", "4e", 0.2146, 0.7455, 0.5313], ["H", "4e", 0.3124, 0.227, 0.9417], ["H", "4e", 0.3721, 0.1493, 0.3073], ["H", "4e", 0.3596, 0.7012, 0.3958], ["H", "4e", 0.4173, 0.1293, 0.5376], ["O", "4e", 0.0203, 0.2002, 0.7502], ["O", "4e", 0.3277, 0.0743, 0.0885], ["O", "4e", 0.4715, 0.6105, 0.7397], ["N", "4e", 0.1172, 0.5916, 0.337], ["N", "4e", 0.3276, 0.1659, 0.4228]], "relaxed_in": "r²SCAN+rVV10", "starting_structure": "a measured one from the Crystallography Open Database"}, "values": {"energy_to_exchange_two_nearby_atoms_eV": 1.4}, "ground_state": {"method": "r²SCAN+rVV10", "program": "dft", "energy_above_hull_meV_per_atom": 118, "magnetic_order": "none"}, "notes_on_the_results": {"notes": ["The cheapest pair is N1–O2 (2.70 Å), whose exchange takes 1.40 eV.", "The mean distance to the atoms that were nearest to each site goes from 1.02 to 2.12 Å with O on N1's site and from 1.26 to 1.31 Å with N on O2's site. The distances that shorten by 0.4 Å or more, to under 3.6 Å, are 1 H–N from 2.30 to 1.02 Å, 1 C–H from 2.58 to 1.91 Å, 1 H–H from 2.55 to 1.87 Å, 1 H–N from 3.43 to 2.79 Å, 2 C–H from 3.78 to 3.10 Å, 1 H–O from 3.82 to 3.11 Å and 9 more, which may include new bonds. One H atom moves by 1.2 Å.", "The crystal's gap in r²SCAN+rVV10 is 4.83 eV, and the swap leaves no level deep in it, and no free electrons or holes. Its empty levels lie down to about 0.1 eV under the conduction band, and its filled levels lie up to about 0.3 eV above the valence band.", "A learned potential (PET-OMat) finds the crystal itself ready to distort, which may be its own error, so DFT started from the undistorted crystal. Other minima weren't looked for, and one may be lower. Also relaxed: N2–O1 (2.73 Å), 0.22 eV higher; N2–O2 (2.71 Å), 0.24 eV higher; N2–O3 (2.72 Å), 0.35 eV higher; N2–O2 (2.77 Å), 0.35 eV higher; N2–O3 (3.07 Å), 0.37 eV higher; N1–O1 (2.26 Å), 0.68 eV higher; N1–O3 (3.59 Å), 0.76 eV higher; N1–O3 (3.89 Å), 0.77 eV higher. The relaxation kept any symmetry that the pair has, which may be all that stops its atoms from going back.", "The remaining notes are on the crystal's structure and ground state.", "Its volume ends 6% smaller than in the measured structure from which it began. The calculation leaves out thermal and zero-point expansion.", "Another structure of this formula, a measured one (COD 2215317) in space group P2_1, made of separate C₄H₈O₃N₂ molecules whose atoms are bonded differently, lies 24 meV per atom below the crystal."]}, "run_times": {"this_property": ["The learned potential PET-OMat, relaxations of a supercell with an antisite pair (136 atoms, 9 defect positions): 5.0 min on 16 vCPUs (AMD EPYC).", "r²SCAN+rVV10 relaxation in a fixed cell, 10 runs (136 atoms, 4 k-points): from 3.7 min (8 steps) to 22 min (42 steps) on 16 vCPUs (Intel Xeon), summing to 96 min.", "r²SCAN+rVV10 single point, 22 runs: from 8 s (68 atoms, 8 k-points) to 3.4 min (136 atoms, 4 k-points, spin-polarised) on 16 vCPUs, summing to 32 min.", "Together these used 35 vCPU-hours.", "Its runs, timed or not, include those on the perfect crystal."]}}